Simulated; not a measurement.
{"formula": "C20H24Cl4N6Zn2", "space_group": "P-1", "property": "effective masses", "method": {"name": "r²SCAN+rVV10 without spin–orbit coupling or phonons, as the bare bands' conductivity masses, averaged over each edge's carriers at 300 K", "program": "The DFT code and BoltzTraP2 26.3.1"}, "notes": ["A carrier's mass is the harmonic mean over directions.", "The distance to the next band is the least at one k-point, among the states within 0.1 eV of the edge.", "Values are capped at 50 mₑ. A heavier mass is only rough, and the interpolation's noise can make it far too light.", "Coordinates of k are in the reciprocal axes of the conventional cell.", "The remaining notes are on the crystal's structure and ground state.", "In a crystal of molecules, the gap in r²SCAN+rVV10 was typically 35 to 45% narrower than by G₀W₀ in our tests."], "structure": {"cell": {"a": 7.204, "b": 9.335, "c": 9.604, "alpha": 108.66, "beta": 91.57, "gamma": 92.08}, "sites": [["N", "2i", 0.0038, 0.3011, 0.1175], ["N", "2i", 0.2578, 0.923, 0.9746], ["N", "2i", 0.4452, 0.8232, 0.2559], ["H", "2i", -0.0103, 0.5422, 0.3622], ["H", "2i", 0.0762, 0.195, 0.7547], ["H", "2i", 0.165, 0.9705, 0.187], ["H", "2i", 0.2248, 0.603, 0.3571], ["H", "2i", 0.1705, 0.431, 0.3904], ["H", "2i", 0.2495, 0.1281, 0.491], ["H", "2i", 0.2997, 0.4238, 0.8444], ["H", "2i", 0.3273, 0.5648, 0.1121], ["H", "2i", 0.3702, 0.3062, 0.5148], ["H", "2i", 0.3922, 0.1146, 0.9522], ["H", "2i", 0.4045, 0.1041, 0.1341], ["H", "2i", 0.4694, 0.1356, 0.4116], ["Zn", "2i", 0.1963, 0.7711, 0.769], ["C", "2i", 0.0113, 0.7774, 0.0278], ["C", "2i", 0.0935, 0.2616, 0.87], ["C", "2i", 0.123, 0.4211, 0.1674], ["C", "2i", 0.1284, 0.5047, 0.328], ["C", "2i", 0.1524, 0.9014, 0.0716], ["C", "2i", 0.2177, 0.3869, 0.9206], ["C", "2i", 0.2332, 0.4661, 0.0694], ["C", "2i", 0.3857, 0.1877, 0.5059], ["C", "2i", 0.407, 0.0383, 0.0172], ["C", "2i", 0.4801, 0.1805, 0.6374], ["Cl", "2i", 0.109, 0.8818, 0.6083], ["Cl", "2i", 0.4077, 0.5987, 0.6994]], "relaxed_in": "r²SCAN+rVV10", "starting_structure": "a measured one from the Crystallography Open Database"}, "values": {"electron_mass_mₑ": 5.7, "electron_masses_by_direction_mₑ": {"at 20° from the normal to the bc plane": 2.8, "at 20° from b": 6.0, "normal to the ab plane": "over 50"}, "electron_density_of_states_mass_mₑ": 5.6, "effective_density_of_conduction_states_at_300_K_per_cm3": 3.3e+20, "conduction_bottom_at": "Γ", "distance_to_the_next_conduction_band_eV": 0.27, "hole_mass_mₑ": 6.0, "hole_masses_by_direction_mₑ": {"at 12° from [110]": 3.4, "at 21° from [1−10]": 7.8, "at 9° from c": 14}, "hole_density_of_states_mass_mₑ": 6.2, "effective_density_of_valence_states_at_300_K_per_cm3": 3.9e+20, "valence_top_at": "zone-boundary point k = (0.5, −0.5, 0.5)", "distance_to_the_next_valence_band_eV": 0.01}, "ground_state": {"method": "r²SCAN+rVV10", "program": "dft", "energy_above_hull_meV_per_atom": 196, "magnetic_order": "none"}, "notes_on_the_results": {"notes": ["Electrons, whose edge lies at Γ: 2.78 mₑ at 20° from the normal to the bc plane, 5.95 at 20° from b and 420 normal to the ab plane, with a harmonic mean of 5.66. Their density-of-states mass, with all bands and valleys, is 5.57 mₑ. At the edge's own wavevector, the next band lies 0.45 eV higher. Among the states within 0.1 eV of the edge, that vertical distance falls to about 0.27 eV."], "on_the_method": {"known_error": "We have no test on crystals of molecules or on bands as narrow as its electrons' and holes', whose masses depend strongly on the functional, and whose real carriers often hop as small polarons."}}, "run_times": {"this_property": ["r²SCAN+rVV10 single point with band energies, 5 runs (56 atoms, 18 k-points): from 19 s (bands at 33 k-points) to 1.7 min (bands at 320 k-points) on 16 vCPUs (Intel Xeon), summing to 4.3 min.", "BoltzTraP2, band interpolation and Boltzmann transport (56 atoms, 11 bands, 338 irreducible k-points): 5 s on 4 vCPUs (AMD EPYC).", "Together these used 69 vCPU-minutes."]}}